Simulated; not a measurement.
{"formula": "MnGa2WO8", "space_group": "Cmmm", "property": "band gap", "method": {"name": "HSE06, without phonons or spin–orbit coupling, but for the values that name the coupling", "program": "dft", "known_error": "In our tests on 44 magnetic insulators of 3d metals, HSE06 missed the measured gap, mostly an edge of absorption, by 0.7 eV on average, and was usually too wide."}, "notes": ["Whether the gap is direct is judged in the zone of the magnetic cell, which is twice as large as the crystal's primitive cell and folds its bands.", "That is with the moments along c, and is only an estimate, since a magnet's band edges may be other states in the two methods.", "The remaining notes are on the crystal's structure and ground state.", "r²SCAN+U can choose the wrong magnetic order, or give one to a crystal that really has none."], "structure": {"cell": {"a": 6.316, "b": 6.622, "c": 5.853}, "sites": [["Mn", "2a", 0, 0, 0], ["Ga", "4l", 0, 0.5, 0.242], ["W", "2d", 0, 0, 0.5], ["O", "4g", 0.297, 0, 0], ["O", "4h", 0.3037, 0, 0.5], ["O", "8n", 0, 0.1884, 0.2526]], "relaxed_in": "r²SCAN+U (U = 1.7 eV on Mn and 3 eV on W)", "starting_structure": "a calculated one from the Alexandria database"}, "values": {"band_gap_eV": 2.32, "gap_type": "direct", "least_direct_gap_eV": 2.32, "band_gap_with_spin_orbit_eV": 2.32, "sizes_of_the_largest_moments_within_atomic_spheres_μB": {"Mn": 2.61}}, "ground_state": {"method": "r²SCAN+U", "program": "dft", "energy_above_hull_meV_per_atom": 41, "band_gap_eV": 1.42, "band_gap_with_spin_orbit_eV": 1.42, "magnetic_order": "antiferromagnetic"}, "notes_on_the_results": {"notes": ["Spin–orbit coupling doesn't change the gap in r²SCAN+U on this structure, and so is taken not to change HSE06's."]}, "run_times": {"this_property": ["HSE06 single point with band energies (24 atoms, 30 k-points, bands at 5 k-points, spin-polarised): 44 s on 16 vCPUs (AMD EPYC)."]}}